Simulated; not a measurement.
{"material": "amorphous SiO₂", "defect": "Se in place of Si", "method": "These results are calculated by density functional theory, in the hybrid HSE06 unless a key names another functional. The film is modelled by 6 periodic cells, with no surface, which were chosen from 12 for a low energy, a wide gap and few dangling bonds. First the learned potential PET-MAD-S 1.6 quenched them from the melt at about 80 K/ps, with springs to keep hot anions from pairing. r²SCAN then aged each by keeping whichever of over 100 local disturbances lowered it, and r²SCAN+rVV10 relaxed it to zero stress. Plain r²SCAN then relaxed its atoms once more. Each site is a random Si atom of a cell. The film only relaxes about the defect, and isn't melted or annealed with it, so an impurity that was there during growth may be bonded otherwise. Our plane-wave PAW DFT code relaxed each charge at fixed volume and spin, first in r²SCAN (500 eV) from distorted starts and from the neighbouring charges' structures, and then in HSE06 (450 eV) from the best of those, at the k-point (¼, ¼, ¼), with Γ too for the band edges. Spin–orbit coupling and zero-point motion are left out. Charged cells have Kumagai and Oba's correction, and vertical levels that of Gake et al., both in our own code, with the film's dielectric constants from perturbation theory in r²SCAN, at Γ in one to three of its cells.", "known_error": "In our tests, mostly on vacancies, H and main-group guests in oxides and nitrides, a site's thermodynamic level in HSE06 moved by 0.05 eV in VASP at the same structures (root mean square), by 0.2 in a cell four times as large, and by 0.2 with 60% more starts, which moved a mean of six sites by 0.1. Most hardly moved, and a few by 1 eV or more. Those starts moved HSE06's vertical levels by 0.4 eV, and formation energies in both HSE06 and r²SCAN by 0.2, apart from two sites in Si₃N₄. Where we compared them, HSE06's gaps of such cells lay from about 1.5 eV under measured ones (SiO₂ and AlN) to about 1 over (Nb₂O₅), so whether a level near an edge is in a real film's gap isn't settled.", "check_against_measurements": "In HSE06, eleven vertical levels in amorphous oxides were 0.9 eV from measured absorption, photoemission and detrapping energies (root mean square), which misses our bar of 0.6, though an absorption also has the attraction that these leave out. The error in a change was 1.2 eV, against 2.1 for predicting none. HSE06's thermodynamic levels in two silicate glasses failed against redox potentials in melts: under 80% of pairs were in order, and changes were worse than predicting none. A melt compensates each charge and these cells don't, and the errors follow the defect's charge, by about 1 eV for each unit.", "warnings": ["Some of these results are doubtful; see the notes after them."], "definitions": "A level is the Fermi level at which two relaxed charges are equal in energy, whatever barrier lies between them. A vertical level keeps the atoms of its first charge, and has no attraction between electron and hole. Each method's edges are its own highest filled and lowest empty levels of the same cell with nothing added. They can be tail states, and they and the film's own traps can lie on the miscoordinated atoms that a fast quench leaves. U is the level at which a charge gains an electron less that at which it loses one. It is given only at sites where every carrier is on or beside the defect, and the spin on the Se changes in both steps with no bond between anions made or broken, so its mean needn't be the difference of the mean levels. A carrier counts as spread if under about half of it lies in a sphere of 15 atoms' volume. So small a cell can't hold a shallow, hydrogen-like state. A state with no unpaired electron is spin-restricted. Each method has its own state of each charge, which is the lowest that it found, except that one with a spread carrier has to be 0.7 eV lower to count, and one with a carrier trapped elsewhere 0.5 eV. Charges that weren't tried can be lower, as the film itself can trap further carriers. A bond is any contact within 0.45 Å of the covalent radii's sum that no third atom bridges at over 80°. Formation energies have the Fermi level at the method's own valence edge, and exchange atoms with trigonal Se and Si. They leave out what the glass itself gained, where undoing the defect shows a gain. If the Se held all the change, its formal valence would be the charge plus 4. An atom's spin or share is that in its Voronoi cell.", "charges_tried": ["+2", "+1", "0", "−1"], "site": "5 of 6", "place_angstrom": [8.08, 4.83, 4.62], "bonds_of_the_Si_that_was_there_in_r2scan": "O at 1.60, O at 1.60, O at 1.60, O at 1.61 Å", "the_host_cells_atoms_by_number_of_bonds_in_r2scan": {"O": {"2": 72}, "Si": {"4": 36}}, "structure_before_relaxing_made_from_the_r2scan_host": {"lattice_angstrom": [[11.877, -0.06, -0.297], [-0.068, 11.385, -0.465], [-0.317, -0.476, 11.243]], "positions_angstrom": {"O1": [5.76, 6.25, 10.24], "O2": [6.48, -0.36, 7.38], "O3": [9.84, 4.15, 0.96], "O4": [4.8, 6.81, 7.69], "O5": [5.25, 3.54, -0.12], "O6": [11.4, 9.49, 7.95], "O7": [1.22, 1.02, 10.57], "O8": [0.94, 4.47, 8.99], "O9": [3.06, 2.71, 9.34], "O10": [4.76, 6.53, 3.7], "O11": [6.75, 5.13, 1.15], "O12": [8.39, 1.08, 6.36], "O13": [3.46, 5.29, 9.33], "O14": [11.2, 0.19, 5.59], "O15": [4.84, 10.05, 8.8], "O16": [8.43, 9.53, -0.23], "O17": [0.31, 7.93, 6.27], "O18": [10.52, 5.15, 7.31], "O19": [1.69, 4.62, 3.09], "O20": [1.73, 10.85, 5.32], "O21": [11.64, 9.66, 3.37], "O22": [7.74, 4.56, 10.16], "O23": [7.79, 10.16, 4.8], "O24": [3.38, 1.71, 6.04], "O25": [1.14, 8.69, 1.66], "O26": [3.09, -0.08, 7.99], "O27": [7.16, 10.96, 9.42], "O28": [11.54, 10.78, 1.01], "O29": [11.13, 3.67, 3.34], "O30": [5.88, 9.14, 3.41], "O31": [1.48, 3.14, 5.09], "O32": [8.21, 7.13, 0.59], "O33": [2.55, 6.49, 1.58], "O34": [5.38, 1.32, 9.15], "O35": [4.0, 4.14, 4.92], "O36": [0.9, 0.68, 3.74], "O37": [10.39, 8.42, 1.27], "O38": [9.08, 2.22, 2.79], "O39": [0.43, 2.06, 1.6], "O40": [10.5, 5.2, 9.89], "O41": [5.85, 4.47, 8.34], "O42": [8.43, 3.48, 5.41], "O43": [0.14, 6.98, 8.76], "O44": [8.76, 6.06, 5.4], "O45": [2.18, 11.55, 1.0], "O46": [9.72, 10.61, 9.69], "O47": [0.37, 5.49, 5.24], "O48": [2.37, 10.06, 9.78], "O49": [11.27, 2.87, 10.47], "O50": [2.61, 6.65, 6.09], "O51": [4.87, 4.12, 2.52], "O52": [2.78, 4.05, 7.15], "O53": [8.74, 4.79, 3.16], "O54": [9.83, 7.63, 7.18], "O55": [2.08, 3.88, 0.6], "O56": [8.58, 0.67, 0.89], "O57": [3.46, 8.61, 2.96], "O58": [8.94, 10.24, 7.17], "O59": [8.21, 9.15, 2.38], "O60": [2.93, 8.65, 7.65], "O61": [7.23, 0.16, 3.11], "O62": [4.5, 8.36, 5.51], "O63": [6.49, 4.88, 4.53], "O64": [12.04, 5.45, 0.88], "O65": [10.86, 0.6, 8.24], "O66": [10.53, 2.55, 6.63], "O67": [8.22, 3.13, 7.99], "O68": [8.02, 5.79, 7.86], "O69": [1.38, 7.4, 3.87], "O70": [1.12, 1.52, 7.31], "O71": [4.06, 1.26, -0.15], "O72": [6.72, 2.42, 1.75], "Si73": [2.38, 0.64, 6.76], "Si74": [1.17, 6.89, 5.38], "Si75": [5.0, 4.93, 3.92], "Si76": [8.91, 2.57, 6.63], "Si77": [0.38, 11.02, 4.43], "Si78": [1.68, 5.13, 1.58], "Si79": [2.34, -0.01, 11.17], "Si80": [4.96, 5.73, 8.9], "Si81": [11.41, 1.22, 6.86], "Si82": [0.97, 2.71, 0.21], "Si83": [2.16, 7.78, 2.51], "Si84": [0.64, 4.23, 4.26], "Si85": [2.52, 4.12, 8.73], "Si86": [3.27, 9.99, 8.44], "Si87": [7.87, 1.35, 2.16], "Si88": [11.62, 9.34, 1.76], "Si89": [11.41, 7.98, 7.39], "Si90": [5.91, 3.77, 1.33], "Si91": [10.19, 10.55, 8.15], "Si92": [8.62, 11.03, -0.79], "Si93": [7.47, 4.44, 8.57], "Si94": [5.99, -0.18, 8.91], "Si95": [4.7, 8.15, 3.91], "Si96": [9.28, 6.15, 6.92], "Si97": [3.75, 7.59, 6.74], "Si98": [-0.37, 5.43, 8.9], "Si99": [9.73, 3.69, 2.53], "Si100": [0.83, 0.6, 2.14], "Si101": [4.27, 1.99, 10.14], "Si102": [7.25, 6.03, -0.09], "Si103": [7.87, 10.96, 6.2], "Si104": [8.8, 8.56, 1.0], "Si105": [10.65, 4.21, 11.17], "Si106": [7.23, 10.04, 3.3], "Si107": [2.95, 3.27, 5.77], "Se108": [8.08, 4.83, 4.62]}}, "gap_in_hse06_ev": 7.45, "gap_in_r2scan_ev": 6.3, "levels": [{"charges": "+2/+1", "above_valence_edge_in_hse06_ev": 0.73, "below_conduction_edge_in_hse06_ev": 6.72, "above_valence_edge_in_r2scan_ev": -0.3}, {"charges": "+1/0", "above_valence_edge_in_hse06_ev": 1.19, "below_conduction_edge_in_hse06_ev": 6.26, "above_valence_edge_in_r2scan_ev": 0.38}, {"charges": "0/−1", "above_valence_edge_in_hse06_ev": 5.79, "below_conduction_edge_in_hse06_ev": 1.66, "above_valence_edge_in_r2scan_ev": 4.81}], "vertical_levels": [{"from_charge": "+2", "to_charge": "+1", "above_valence_edge_in_hse06_ev": 4.05, "below_conduction_edge_in_hse06_ev": 3.39}, {"from_charge": "+1", "to_charge": "0", "above_valence_edge_in_hse06_ev": 2.89, "below_conduction_edge_in_hse06_ev": 4.56}, {"from_charge": "0", "to_charge": "−1", "above_valence_edge_in_hse06_ev": 8.14, "below_conduction_edge_in_hse06_ev": -0.69, "notes_on_hse06": ["Here it lies within the conduction band."]}, {"from_charge": "−1", "to_charge": "0", "above_valence_edge_in_hse06_ev": 2.86, "below_conduction_edge_in_hse06_ev": 4.59}], "u_by_charge_in_hse06_ev": {"+1": 0.45, "0": 4.61}, "states_in_hse06": [{"charge": "+2", "unpaired_electrons": 0, "lowest_of_the_charges_tried_at_fermi_levels": "below 0.73 eV", "formation_energy_in_r2scan_ev": 7.95, "correction_included_in_hse06_ev": 1.85, "bonds_of_the_added_Se": "O at 1.62, O at 1.62, O at 1.62, O at 1.64 Å", "other_minima": [{"uncorrected_energy_over_this_in_hse06_ev": 1.78, "unpaired_electrons": 2, "carriers": "some trapped elsewhere in the film"}], "unpaired_electrons_tried_in_either_method": [0, 2], "starts": {"HSE06": 2, "r²SCAN": 15}, "largest_force_ev_per_angstrom": 0.045, "relaxed_positions_of_atoms_that_moved_over_0.15_angstrom": {"O18": [10.58, 5.07, 7.43], "O22": [7.82, 4.66, 10.07], "O40": [10.57, 5.32, 9.97], "O42": [8.25, 3.23, 5.31], "O44": [9.08, 5.84, 5.31], "O51": [5.06, 4.11, 2.61], "O53": [8.62, 4.67, 3.09], "O54": [9.89, 7.57, 7.05], "O63": [6.55, 5.1, 4.73], "O68": [8.0, 5.71, 7.63], "Si76": [8.86, 2.41, 6.71], "Si96": [9.41, 6.07, 7.0], "Si99": [9.85, 3.55, 2.47]}}, {"charge": "+1", "unpaired_electrons": 1, "carriers": "on or beside the defect", "lowest_of_the_charges_tried_at_fermi_levels": "above 0.73 eV and below 1.19 eV", "formation_energy_in_r2scan_ev": 7.65, "correction_included_in_hse06_ev": 0.52, "bonds_of_the_added_Se": "O at 1.67, O at 1.67, O at 1.79, O at 1.80 Å", "atoms_with_most_spin": [{"atom": "O63", "spin": 0.33, "from_the_added_atom_angstrom": 1.8, "bonds": "Si at 1.68, Se at 1.79 Å"}, {"atom": "O44", "spin": 0.32, "from_the_added_atom_angstrom": 1.8, "bonds": "Si at 1.66, Se at 1.80 Å"}, {"atom": "Se108", "spin": 0.26}], "unpaired_electrons_tried_in_either_method": [1], "starts": {"HSE06": 1, "r²SCAN": 18}, "largest_force_ev_per_angstrom": 0.016, "relaxed_positions_of_atoms_that_moved_over_0.15_angstrom": {"O10": [5.07, 6.42, 3.81], "O18": [10.62, 5.14, 7.43], "O22": [7.83, 4.75, 10.05], "O29": [11.0, 3.75, 3.41], "O35": [3.85, 4.12, 4.81], "O38": [8.95, 2.3, 2.8], "O44": [9.28, 6.03, 5.29], "O51": [4.76, 4.16, 2.36], "O53": [8.61, 4.88, 3.16], "O57": [3.57, 8.42, 2.96], "O63": [6.37, 4.19, 4.38], "O68": [8.02, 5.72, 7.55], "Si75": [4.91, 4.8, 3.83], "Si96": [9.45, 6.14, 6.94], "Si98": [-0.28, 5.48, 9.01], "Se108": [7.96, 4.95, 4.7]}}, {"charge": "0", "unpaired_electrons": 0, "carriers": "on or beside the defect", "lowest_of_the_charges_tried_at_fermi_levels": "above 1.19 eV and below 5.79 eV", "formation_energy_in_r2scan_ev": 8.02, "bonds_of_the_added_Se": "O at 1.63, O at 1.70, O at 1.75 Å", "other_minima": [{"uncorrected_energy_over_this_in_hse06_ev": 0.13, "unpaired_electrons": 0}], "unpaired_electrons_tried_in_either_method": [0, 2], "starts": {"HSE06": 2, "r²SCAN": 23}, "largest_force_ev_per_angstrom": 0.005, "relaxed_positions_of_atoms_that_moved_over_0.15_angstrom": {"O2": [6.44, -0.2, 7.38], "O6": [10.62, 8.89, 7.9], "O10": [4.92, 6.48, 3.76], "O12": [8.12, 1.4, 6.12], "O18": [10.49, 4.7, 7.52], "O23": [7.69, 10.35, 4.77], "O32": [8.11, 7.23, 0.67], "O38": [8.88, 2.4, 2.9], "O40": [10.53, 5.22, 10.04], "O42": [8.89, 3.97, 5.89], "O43": [0.03, 6.77, 8.61], "O44": [7.97, 6.24, 5.44], "O51": [4.66, 4.14, 2.39], "O53": [9.04, 5.07, 3.38], "O54": [10.02, 6.83, 6.4], "O56": [8.61, 0.83, 0.9], "O58": [8.9, 10.68, 7.07], "O63": [6.55, 4.53, 4.11], "O64": [12.02, 5.4, 1.02], "O65": [11.39, -0.04, 8.2], "O66": [10.4, 2.11, 7.1], "O67": [8.09, 2.99, 8.19], "O68": [8.11, 5.62, 7.86], "Si76": [8.91, 2.64, 6.81], "Si81": [11.48, 0.96, 6.94], "Si89": [11.2, 7.6, 7.15], "Si91": [10.1, 10.38, 8.1], "Si96": [9.21, 5.44, 6.66], "Si98": [-0.43, 5.26, 8.97], "Si99": [9.72, 3.76, 2.66], "Si103": [7.76, 11.26, 6.1], "Se108": [7.64, 5.89, 3.89]}}, {"charge": "−1", "unpaired_electrons": 1, "carriers": "on or beside the defect", "lowest_of_the_charges_tried_at_fermi_levels": "above 5.79 eV", "formation_energy_in_r2scan_ev": 12.83, "correction_included_in_hse06_ev": 0.3, "bonds_of_the_added_Se": "O at 1.69, O at 1.86, O at 1.94 Å", "atoms_with_most_spin": [{"atom": "Se108", "spin": 0.58}, {"atom": "O53", "spin": 0.15, "from_the_added_atom_angstrom": 1.9, "bonds": "Si at 1.60, Se at 1.86 Å"}, {"atom": "O63", "spin": 0.14, "from_the_added_atom_angstrom": 1.9, "bonds": "Si at 1.60, Se at 1.94 Å"}], "other_minima": [{"uncorrected_energy_over_this_in_hse06_ev": 0.14, "unpaired_electrons": 1}], "unpaired_electrons_tried_in_either_method": [1], "starts": {"HSE06": 2, "r²SCAN": 27}, "largest_force_ev_per_angstrom": 0.037, "relaxed_positions_of_atoms_that_moved_over_0.15_angstrom": {"O2": [6.53, -0.02, 7.43], "O3": [9.87, 4.0, 0.91], "O5": [5.12, 3.71, -0.05], "O6": [11.06, 9.23, 7.93], "O12": [8.31, 1.41, 6.12], "O15": [4.98, 10.16, 8.78], "O16": [8.39, 9.72, -0.14], "O18": [10.58, 4.95, 7.31], "O23": [7.66, 10.4, 4.81], "O27": [7.17, 11.2, 9.54], "O29": [11.19, 3.5, 3.31], "O32": [8.1, 7.28, 0.6], "O34": [5.37, 1.47, 9.24], "O35": [3.83, 4.19, 4.87], "O38": [8.84, 2.57, 2.91], "O42": [8.89, 4.1, 5.83], "O44": [8.52, 6.4, 5.18], "O48": [2.53, 10.09, 9.78], "O53": [9.39, 5.31, 3.04], "O54": [9.81, 7.22, 6.88], "O56": [8.73, 0.84, 0.99], "O58": [8.92, 10.59, 7.09], "O63": [6.29, 4.96, 4.89], "O65": [11.18, 0.38, 8.3], "O66": [10.57, 2.39, 6.85], "O67": [8.2, 3.05, 8.13], "O68": [8.02, 5.66, 7.72], "O72": [6.65, 2.44, 1.59], "Si76": [9.0, 2.77, 6.71], "Si81": [11.51, 1.12, 6.92], "Si87": [7.85, 1.51, 2.17], "Si89": [11.24, 7.77, 7.29], "Si92": [8.64, 11.2, -0.71], "Si94": [6.05, 0.02, 8.97], "Si96": [9.21, 5.66, 6.58], "Si99": [9.81, 3.84, 2.55], "Si103": [7.84, 11.31, 6.12], "Si106": [7.17, 10.18, 3.3], "Se108": [7.76, 5.67, 3.86]}}], "notes_on_the_results": {"warnings": ["HSE06 often shares a hole between two O in silica, as at five of our six sites of Al there, where spin resonance finds it on one."]}}